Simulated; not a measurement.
{"formula": "Sc6SnSe3S2", "space_group": "C2/m", "property": "orbital make-up of the electronic states", "method": {"name": "r²SCAN, with Löwdin's projections of the states", "program": "our DFT code", "known_error": "In our tests on 61 crystals, our DFT code and VASP agreed within 0.05 eV on a centre and 1 point on a share nine times in ten, but another choice of orbitals often changes a share by 10 to 60% of itself, and typically moves a centre by 0.1 eV, or by 0.3 for an early metal's d and 0.7 for a metal's p."}, "notes": ["Our DFT code projects the states on free atoms' orbitals, made orthogonal by Löwdin's method, and our own script averages over energy, so counts and shares are approximate.", "A shell's centre is the mean energy of the middle 80% of its filled states, over all its element's atoms, and its marks are the means around their 10% and 90% points. Its count includes its share of the bonds, so a formally empty shell has one too.", "Energies are from the Fermi level, and states are counted down to −17 eV. A shell may have gaps between its marks, so its centre is a mean and needn't be a level. Weight in a distant band can pull a mark far out, and the centre too.", "Densities of states are of both spins, and are converged to about 5%, except beside narrow peaks and in dips. Those at the Fermi level are averaged over about 0.1 eV, so beside a steep edge they take in its tail.", "The rest of the states lies in shells that aren't named, such as most elements' outer s, or in no orbital, as between the atoms. Most metals' empty p shells aren't projected on, so their neighbours' counts and shares take in part of that weight.", "The d shell of Sc is wide enough to take in part of the neighbours' states, so its weight in the filled states and at the Fermi level can be too high.", "These states are calculated without spin–orbit coupling, which would split Se 4p and Sn 5p."], "structure": {"cell": {"a": 16.886, "b": 3.827, "c": 7.778, "beta": 103.47}, "sites": [["Sc", "4i", 0.172, 0, 0.1099], ["Sc", "4i", 0.1754, 0, 0.5713], ["Sc", "4i", 0.492, 0, 0.7364], ["Sn", "2a", 0, 0, 0], ["Se", "2c", 0, 0, 0.5], ["Se", "4i", 0.3355, 0, 0.168], ["S", "4i", 0.3321, 0, 0.6613]], "relaxed_in": "r²SCAN", "starting_structure": "a calculated one from the Alexandria database"}, "values": {"filled_shells": {"Sc 3d": {"electrons_per_atom": 1.9, "centre_eV": -3.08, "lower_mark_eV": null, "upper_mark_eV": -0.3}, "Sn 5s": {"electrons_per_atom": 1.4, "centre_eV": -7.85, "lower_mark_eV": -8.6, "upper_mark_eV": -5.5}, "Sn 5p": {"electrons_per_atom": 3.3, "centre_eV": -2.17, "lower_mark_eV": -5.1, "upper_mark_eV": -1.0}, "Se 4p": {"electrons_per_atom": 4.8, "centre_eV": -4.83, "lower_mark_eV": -6.3, "upper_mark_eV": -3.6}, "S 3p": {"electrons_per_atom": 4.7, "centre_eV": -5.68, "lower_mark_eV": -6.7, "upper_mark_eV": -4.6}}, "states_at_the_fermi_level_per_eV_per_atom": 0.4, "mean_states_per_eV_per_atom_in_ranges_from_the_fermi_level": {"−1.5 to 0 eV": 0.29, "−0.3 to 0 eV": 0.42, "0 to 0.3 eV": 0.45, "0 to 1.5 eV": 0.94}, "shares_at_the_fermi_level_percent": {"Sc 3d": 86, "Se 4p": 3, "Sn 5p": 3, "S 3p": 1, "the rest": 6}, "states_at_the_fermi_level_per_eV_per_atom_of_its_element": {"Sc 3d": 0.69, "Sn 5s": 0.004, "Sn 5p": 0.13, "Se 4p": 0.052, "S 3p": 0.03}}, "ground_state": {"method": "r²SCAN", "program": "our DFT code", "energy_above_hull_meV_per_atom": 82, "magnetic_order": "none"}, "notes_on_the_results": {"notes": ["Part of Sc 3d lies far down, among the s bands, which pull its lower mark down to −8.5 eV, so that isn't given as a value.", "Within 1.5 eV of the Fermi level the density of states, per eV and atom and averaged over about 0.1 eV, is highest (1.90) at the upper end of that range. Within 1.5 eV of the Fermi level it is lowest (0.17) at −1.25 eV."]}, "run_times": {"this_property": ["Our DFT code, r²SCAN single point with density of states (12 atoms, 500 k-points, 2,916-point k-mesh for the density of states): 2.7 min on 16 vCPUs (Intel Xeon)."]}}